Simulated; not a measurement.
{"formula": "BiSbSe3", "space_group": "Pnma", "property": "band gap under pressure", "method": {"name": "r²SCAN+rVV10, from cells of slightly less and more volume with the shape and atoms relaxed, at 0 K", "program": "dft", "known_error": "In our tests of r²SCAN on nine mostly stiff crystals without moments, the gap's dE/d ln V was on average 1.0 eV from the measured one and its dE/dP 7 meV per GPa, though a soft crystal's error per GPa can be many times that."}, "notes": ["The remaining notes are on the crystal's structure and ground state.", "The ground state's band edges weren't searched for again with spin–orbit coupling, so its gap with that may be too wide. The ground state's two gaps alone don't show whether spin–orbit coupling has inverted the bands.", "Without spin–orbit coupling, the gap in r²SCAN+rVV10 of a compound of Pb, Bi or Po can be far wider than the real one, as it is in PbTe and Bi₂Te₃.", "With spin–orbit coupling a gap in r²SCAN+rVV10 is usually too narrow, unless the bands are inverted, so it needn't be nearer the real one than the gap without."], "caution": "Some of these results are doubtful; see the notes after them.", "values": {"gap_slope_with_pressure_meV_per_GPa": -32.4, "gap_slope_with_log_volume_eV": 0.89, "least_direct_gap_slope_with_log_volume_eV": null, "hydrostatic_bulk_modulus_GPa": 27.4}, "structure": {"cell": {"a": 10.868, "b": 4.076, "c": 13.413}, "sites": [["Bi", "4c", 0.163, 0.25, 0.0378], ["Sb", "4c", 0.0363, 0.25, 0.6367], ["Se", "4c", 0.1457, 0.25, 0.4605], ["Se", "4c", 0.3183, 0.25, 0.2102], ["Se", "4c", 0.4741, 0.25, 0.6293]], "relaxed_in": "r²SCAN+rVV10", "starting_structure": "a calculated one from the Alexandria database"}, "ground_state": {"method": "r²SCAN+rVV10", "program": "dft", "energy_above_hull_meV_per_atom": 13, "band_gap_eV": 1.13, "band_gap_with_spin_orbit_eV": 0.69, "magnetic_order": "none"}, "notes_on_the_results": {"notes": ["With 2% less and more volume (steps of 0.02 in ln V), and the shape and atoms relaxed, the pressure changes by +0.60 and −0.50 GPa, which is a bulk modulus of 27.4 GPa. Each 1% of volume changes a by 0.11%, b by 0.14% and c by 0.75%.", "The r²SCAN+rVV10 gap changes by −18 meV when squeezed and by +17 meV when stretched, so dE/d ln V is 0.89 eV and dE/dP is −32.4 meV per GPa.", "The least direct gap changes by −49 meV when squeezed and by +31 meV when stretched. Those make no single slope. The squeezed side alone gives a dE/d ln V of 2.47 eV and the stretched side 1.53, and neither counts as a result.", "A slope of under 1 eV in the volume is within the method's error, so even its sign is unsure.", "Spin–orbit coupling may invert the bands, and these values, which leave it out, could then be far off.", "The remaining notes are on the crystal's structure and ground state.", "Another structure of this formula, one from the Materials Project in space group Pnma too but with its atoms arranged differently, lies 8 meV per atom below the crystal."]}, "run_times": {"this_property": ["r²SCAN+rVV10 relaxation in a fixed cell, 8 runs (20 atoms, 72 k-points): from 28 s (3 steps) to 58 s (7 steps) on 16 vCPUs (AMD EPYC), summing to 5.8 min.", "r²SCAN+rVV10 single point with band energies, 3 runs (20 atoms, 20 k-points, bands at 28 k-points): 13 to 14 s each on 16 vCPUs (AMD EPYC), summing to 40 s.", "Together these used 1.7 vCPU-hours."]}}